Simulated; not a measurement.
{"formula": "BaCrS3", "space_group": "P6_3/mmc", "property": "band gap", "method": {"name": "HSE06, without phonons or spin–orbit coupling", "program": "dft", "known_error": "In our tests HSE06 left no gap in two magnets that are measured to have one of about 1 eV or more."}, "notes": ["The calculation keeps the crystal's symmetry, so it could miss a gap that needs orbitals or charges to order, or atoms to pair.", "The remaining notes are on the crystal's structure and ground state.", "Without a U, r²SCAN can turn an insulating sulfide or selenide with moments into a metal, as r²SCAN did GaV₄S₈ in our tests, though most such metals had no gap in HSE06 either.", "r²SCAN can give a metal moments that are too large, or that the real one lacks, and can choose the wrong order."], "caution": "The crystal's structure or ground state is in some doubt; see the notes after the results.", "structure": {"cell": {"a": 6.716, "c": 5.662}, "sites": [["Ba", "2c", "1/3", "2/3", 0.25], ["Cr", "2a", 0, 0, 0], ["S", "6h", 0.8373, 0.6746, 0.25]], "relaxed_in": "r²SCAN", "starting_structure": "a guess, made by putting other elements into another crystal's structure, and relaxing or resizing it with learned potentials"}, "values": {"band_gap_eV": 0.0}, "ground_state": {"method": "r²SCAN", "program": "dft", "energy_above_hull_meV_per_atom": 93, "band_gap_eV": 0.0, "magnetic_order": "antiferromagnetic"}, "notes_on_the_results": {"notes": ["The remaining notes are on the crystal's structure and ground state.", "In its magnetic order, a distortion strains the crystal by up to 1.6% and shifts atoms by up to 0.05 Å, which is averaged out in the structure that is given."]}, "run_times": {"this_property": ["HSE06 single point with band energies (20 atoms, 45 k-points, bands at 11 k-points, spin-polarised): 4.0 min on 16 vCPUs (Intel Xeon).", "HSE06 single point with band energies (20 atoms, 45 k-points, bands at 11 k-points, spin-polarised): 2.1 min on 32 vCPUs (AMD EPYC).", "PBEsol+U single point, 6 runs (20 atoms, 16 k-points, spin-polarised): 17 to 23 s each on 4 vCPUs (AMD EPYC), summing to 2.1 min.", "PBEsol+U search for the lowest filling of the orbitals (20 atoms, 16 k-points, spin-polarised, light settings): 59 s on 4 vCPUs (AMD EPYC).", "Together these used 2.4 vCPU-hours."]}}